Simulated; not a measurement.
{"film": "amorphous In–Ga oxide (In:Ga = 1:2)", "defect": "one added H", "method": "Plane-wave PAW DFT in VASP 6.6.1, with the potentials In_d, Ga_d_GW, Zn, O and H, at 450 eV, in a periodic amorphous cell of about 72 metal atoms, made self-consistent at the one k-point (¼, ¼, ¼). Each run begins with a rough one in PBEsol, which in a charged cell gives a BRMIX warning, as it starts from neutral atoms. Every run is a single point at a structure that r²SCAN relaxed in our DFT code, in a cell that a learned potential had quenched. A defect's structure is a minimum from a search about one site. It needn't be the lowest there, nor its charge the stable one. The cell has one defect for about 100 O, and a uniform background cancels any charge. Its O are matched to the perfect film's by the least movement, which also names any vacant site, and a distance from the defect is from the nearest of that site and its H. r²SCAN and LAK are meta-GGAs, and HSE06 is a screened hybrid. A shift is a core electron's binding energy, as XPS sees it, less its element's mean in the perfect cell. An initial-state shift has no hole, and is that of the depth of r²SCAN's 1s level, for the metals too. A shift with the hole comes from the cost in total energy of taking an electron from one atom's O 1s, In 3d, Ga 2p or Zn 2p shell and out of the cell, while the valence electrons relax, without spin, and the atoms and the other core electrons are held. That cost less the 1s level's depth is set against its mean over eight O, or two atoms of that metal, drawn at random from the perfect cell, and the difference is added to the initial-state shift. A defect's cell is aligned with the perfect one on the levels of the half of the atoms that lie furthest from the defect. The atoms described are any hydroxyl's O, the nearest metal to any H on metal and, where electrons are trapped, the nearby metal or pair of metals whose spheres gain most s electrons in r²SCAN. Beside an H, those must also match the metals that hold the electrons in our DFT code. If that leaves no O or no metal, the most changed one is added, which is that within 4 Å whose 1s level the defect moves most, up or down. In, Ga and Zn count as bonded to O within 2.65, 2.35 and 2.5 Å, and to H within 2.45, 2.2 and 2.25, and H to O within 1.3.", "film's_making": "The film is modelled by 8 cubic, periodic and stoichiometric cells of 180 atoms, with no surface and no hydrogen of their own. A learned potential cooled each from a melt, at 10 K/ps from 1,900 to 700 K, at no pressure. r²SCAN relaxed the cells to zero pressure, though a cube keeps a shear stress of about 1 GPa, and aged them: it put a vacancy (neutral, and +2) or a proton at each O, or a hydride beside each metal atom, relaxed, undid that and relaxed again, and kept any form that was over 0.04 eV lower with no O–O or metal–metal bond. A wider search can still find lower ones. A sputtered or ALD film isn't made so, and its structure may differ.", "known_errors": "An initial-state shift can have the wrong sign beside a defect: in our first 450 or so defects, r²SCAN's hole added 0.4 to 1.0 eV at a hydroxyl, and took 0.3 to 1.0 eV from a metal with trapped electrons, 0.2 ± 0.1 from a hydride's metal and 0.1 ± 0.2 from an O beside a vacancy. Beside a charged defect that was alone, with no free carriers, the shifts would be roughly 0.2 eV higher for each positive charge and lower for each negative one, which can be 100% of them, and that isn't added. The few drawn atoms leave the zero of the shifts with a hole unsure by about 0.04 eV, or 8% of a shift of 0.5 eV. In five defects' cells, a cutoff of 600 eV or four k-points moved r²SCAN's shifts by at most 0.01 eV, or 2% of their mean size. Between gases, such shifts were within about 5% of those of PySCF with all electrons, though each metal had only two or three gases. No larger cell was tried, and no second code has repeated a film.", "lab_check": "Against hydroxyls' measured O 1s shifts in eight crystalline hydroxides and oxyhydroxides, r²SCAN's were 14% (0.16 eV) off on average, mostly too small, which passes our bar of 25%. LAK's and HSE06's were 12% off. In amorphous InGaZnO₄, ZnGa₂O₄ and ZnAl₂O₄, seven separations of O 1s from a metal's line, less the same in that metal's own oxide, were 92% (0.23 eV) off in r²SCAN, which misses that bar, though the sources themselves scatter by 0.1 to 0.3 eV. The shifts of metal–metal bonds in GaSe and InSe had the right sign and were 33% too small, but are too few for a test. No shift at a vacancy or a hydride was checked.", "series": "XPS shifts: added H atoms in amorphous In–Ga oxide (In:Ga = 1:2)", "cell": {"name": "cell 3, site 121", "atoms_with_no_defect": "In24 Ga48 O108", "side_Å": 12.97, "film's_density_g/cm³": 5.82}, "charge": "+1", "hydrogen_is": "a hydroxyl", "atoms_within_4_Å_of_the_defect_or_described_below,_by_their_numbers_in_this_cell,_xyz_in_Å": "H 180: 0.00 0.00 0.00; O 94: 0.49 -0.55 -0.65; O 171: -0.39 1.19 1.25; O 121: -0.96 1.42 -1.68; Ga 34: -0.81 -1.76 -1.57; In 18: 1.00 0.92 -2.19; Ga 48: -1.52 2.11 -0.07; In 2: 2.59 -0.48 0.51; O 167: -2.39 -1.15 -0.71; In 22: -1.06 -0.36 2.65; O 77: 1.55 -1.93 1.53; Ga 25: 0.98 2.37 1.75; O 155: -1.21 -2.25 1.77; O 123: 2.38 1.09 1.86; Ga 66: 0.28 -3.15 0.91; O 114: 1.72 2.64 -1.22; O 158: 3.08 0.49 -1.38; O 124: -3.18 1.31 0.31; O 76: -0.58 -3.40 -0.71; O 81: 0.72 -2.29 -2.69; O 112: -0.71 3.74 0.24; O 100: 3.34 -2.03 -0.68", "about_this_form": ["A wider search in r²SCAN has since found a lower form at this site and charge."], "atoms": [{"line": "O 1s of atom 94", "is": "a hydroxyl's O", "neighbours_(and_how_many_O_each_metal_has)": "Ga at 2.00 Å (5 O), In at 2.19 Å (5 O), In at 2.40 Å (6 O); H at 0.986 Å", "from_the_defect_Å": 0.99, "in_the_perfect_film": "Ga at 1.86 Å (5 O), In at 2.09 Å (5 O), In at 2.10 Å (5 O)", "moved_from_there_Å": 0.15, "initial-state_shift_in_r²SCAN_eV": 1.17, "of_which_the_change_from_the_perfect_film_eV": 1.59, "shift_with_the_hole_eV": {"r²SCAN": 1.67, "LAK": 1.81, "HSE06": 1.71}}, {"line": "In 3d of atom 2", "is": "the most changed metal within 4 Å", "neighbours": "O at 2.06, 2.09, 2.09, 2.18, 2.40 and 2.53 Å; nearest metal Ga at 2.95 Å", "from_the_defect_Å": 2.69, "in_the_perfect_film": "O at 2.05, 2.10, 2.11, 2.12 and 2.19 Å; nearest metal Ga at 3.02 Å", "moved_from_there_Å": 0.43, "initial-state_shift_in_r²SCAN_eV": 0.55, "of_which_the_change_from_the_perfect_film_eV": 0.43, "shift_with_the_hole_eV": {"r²SCAN": 0.55, "LAK": 0.56, "HSE06": 0.58}}], "other_atoms_within_4_Å": {"columns": "the atom (and its neighbours), its distance from the defect in Å, its initial-state shift in r²SCAN, and the change in that from the perfect film, in eV", "rows": ["O 171 (InGa2) 1.77 0.82 0.20", "O 121 (InGa2) 2.40 -0.08 0.15", "Ga 34 (5 O) 2.49 0.20 0.36", "In 18 (5 O) 2.58 0.69 0.41", "Ga 48 (5 O, was 4 O) 2.60 0.10 0.06", "O 167 (InGa2, was InGa3) 2.74 -0.14 -0.05", "In 22 (5 O) 2.87 0.33 0.01", "O 77 (In2Ga) 2.91 -0.11 0.01", "Ga 25 (4 O) 3.10 0.44 0.09", "O 155 (In3Ga) 3.11 -0.15 0.00", "O 123 (InGa2) 3.21 0.61 0.03", "Ga 66 (5 O) 3.29 -0.43 0.06", "O 114 (In2Ga) 3.38 0.34 0.07", "O 158 (In2Ga2) 3.41 0.64 0.28", "O 124 (Ga4) 3.45 0.43 -0.09", "O 76 (InGa2) 3.52 -0.16 0.06", "O 81 (In2Ga2) 3.61 -0.13 0.18", "O 112 (InGa2) 3.81 0.06 0.11", "O 100 (In2Ga) 3.97 -0.21 0.19"]}, "initial-state_shifts_in_r²SCAN_of_the_cell's_107_O_other_than_a_hydroxyl's": {"mean_change_from_the_perfect_film_of_the_13_within_4_Å_eV": 0.09, "greatest_eV": {"here": 1.05, "at_the_same_sites_in_the_perfect_film": 1.06}, "number_over_+0.8_eV": {"here": 2, "at_the_same_sites_in_the_perfect_film": 1}}, "rough_addition_to_the_shifts_beside_the_defect_if_it_were_alone,_with_no_background_or_free_carriers,_as_a_point_charge_in_the_film's_calculated_static_permittivity_eV": 0.2, "mean_seconds_for_one_hole_on_16_vCPUs,_with_the_last_two_starting_from_r²SCAN's_orbitals": {"the start in PBEsol": 307, "r²SCAN": 481, "LAK": 580, "HSE06": 3093}, "run_times": ["r²SCAN ground state, with core levels and field gradients, in VASP, 2 runs (180 to 181 atoms): 525 to 1,068 s each on 16 vCPUs (AMD EPYC, Intel Xeon).", "single points with a core hole in r²SCAN, then LAK, then HSE06, in VASP, 2 runs (181 atoms): 3,543 to 5,385 s each on 16 vCPUs (AMD EPYC, Intel Xeon).", "LAK ground state, with core levels and field gradients, in VASP (181 atoms): 642 s on 16 vCPUs (AMD EPYC).", "HSE06 ground state, with core levels and field gradients, in VASP (181 atoms): 2,976 s on 16 vCPUs (AMD EPYC)."]}